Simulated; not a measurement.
{"formula": "K2Y(CO3)(PO4)", "space_group": "P2_1/m", "property": "effective masses", "method": {"name": "r²SCAN without spin–orbit coupling or phonons, as the bare bands' conductivity masses, averaged over each edge's carriers at 300 K", "program": "The DFT code and BoltzTraP2 26.3.1", "known_error": "We have no test on bands as narrow as its holes', whose masses depend strongly on the functional, and whose real carriers often hop as small polarons, while in our tests the electrons' masses of 12 semiconductors were 8% off HSE06's."}, "notes": ["A carrier's mass is the harmonic mean over directions.", "The distance to the next band is the least at one k-point, among the states within 0.1 eV of the edge.", "A density-of-states mass gives the effective density of states at 300 K, and can lie under the conductivity mass where a band isn't parabolic.", "Values are capped at 50 mₑ. A heavier mass is only rough, and the interpolation's noise can make it far too light.", "Coordinates of k are in the reciprocal axes of the conventional cell.", "The remaining notes are on the crystal's structure and ground state.", "The gap in r²SCAN is typically 20 to 30% too narrow, by our tests."], "structure": {"cell": {"a": 5.632, "b": 7.079, "c": 10.014, "beta": 90.3}, "sites": [["K", "4f", 0.2575, 0.0194, 0.2159], ["Y", "2e", 0.2044, 0.25, 0.622], ["C", "2e", 0.2565, 0.25, 0.8935], ["P", "2e", 0.7107, 0.25, 0.4331], ["O", "2e", 0.0473, 0.25, 0.8375], ["O", "2e", 0.2894, 0.25, 0.0166], ["O", "2e", 0.4337, 0.25, 0.8083], ["O", "2e", 0.4352, 0.25, 0.4393], ["O", "2e", 0.8121, 0.25, 0.5776], ["O", "4f", 0.2034, 0.5707, 0.6389]], "relaxed_in": "r²SCAN", "starting_structure": "a calculated one from the Materials Project"}, "values": {"electron_mass_mₑ": 0.61, "electron_masses_by_direction_mₑ": {"at 5° from the normal to the bc plane": 0.57, "across that direction": 0.64}, "electron_density_of_states_mass_mₑ": 0.61, "effective_density_of_conduction_states_at_300_K_per_cm3": 1.2e+19, "conduction_bottom_at": "Γ", "distance_to_the_next_conduction_band_eV": 0.92, "hole_mass_mₑ": "over 50", "hole_masses_by_direction_mₑ": {"at 19° from c": 43, "at 19° from the normal to the bc plane": "over 50", "along b": "over 50"}, "hole_density_of_states_mass_mₑ": 20, "effective_density_of_valence_states_at_300_K_per_cm3": 2.3e+21, "valence_top_at": "zone-boundary point k = (0.5, 0, 0)", "distance_to_the_next_valence_band_eV": 0.0}, "ground_state": {"method": "r²SCAN", "program": "dft", "energy_above_hull_meV_per_atom": 54, "magnetic_order": "none"}, "notes_on_the_results": {"notes": ["Holes, whose edge lies at the zone-boundary point k = (0.5, 0, 0): 43.0 mₑ at 19° from c, 63 at 19° from the normal to the bc plane and 67 along b, with a harmonic mean of 55. Their density-of-states mass, with all bands and valleys, is 20.5 mₑ. At the edge's own wavevector, the next band lies 0.08 eV lower. Among the states within 0.1 eV of the edge, that vertical distance falls to zero."]}, "run_times": {"this_property": ["r²SCAN single point with band energies, 5 runs (24 atoms, 24 k-points): from 14 s (bands at 44 k-points) to 39 s (bands at 320 k-points) on 16 vCPUs, summing to 1.9 min.", "BoltzTraP2, band interpolation and Boltzmann transport (24 atoms, 3 bands, 275 irreducible k-points): 3 s on 4 vCPUs (AMD EPYC).", "Together these used 31 vCPU-minutes."]}}